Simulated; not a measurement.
{"series": "Hyperfine couplings: added H atoms in amorphous In–Zn oxide (In:Zn = 1:2)", "what_changes": "the site", "about": "These values are gathered from the members' own records, and the series may have further members that aren't given here. A pair of members is compared in the methods that have both. The methods disagree on it if two put it in opposite orders, each by more than any stated margin, and it's otherwise too close to tell if one is within that margin. Signs are counted likewise. A percentage is null where the mean size is within the margin. Agreement between methods doesn't show that they're right.", "quantities": [{"quantity": "the standard deviation of the whole ESR pattern at charge 0 (with a neutral H atom or a hole on O), in mT", "methods_and_checks": ["Plane-wave PAW DFT in VASP 6.6.1, with the potentials In_d, Ga_d_GW, Zn, O and H, at 450 eV, in a periodic amorphous cell of about 72 metal atoms, made self-consistent at the one k-point (¼, ¼, ¼). Each run begins with a rough one in PBEsol, which in a charged cell gives a BRMIX warning, as it starts from neutral atoms. Every run is a single point at a structure that r²SCAN relaxed in our DFT code, in a cell that a learned potential had quenched. A defect's structure is a minimum from a search about one site. It needn't be the lowest there, nor its charge the stable one. The cell has one defect for about 100 O, and a uniform background cancels any charge. Its O are matched to the perfect film's by the least movement, which also names any vacant site, and a distance from the defect is from the nearest of that site and its H. r²SCAN and LAK are meta-GGAs, and HSE06 is a screened hybrid. A hyperfine coupling, as ESR or ENDOR sees it, is between the cell's one unpaired electron and a nucleus, with the atoms at rest, scalar relativity and no spin–orbit coupling. It has an isotropic (Fermi contact) part and a dipolar one, and its principal values include both. The core's polarisation is included for O, and left out for the metals. The nuclear g-factors are 5.586 for ¹H, −0.758 for ¹⁷O, 1.231 for ¹¹⁵In, 1.344 for ⁶⁹Ga and 0.350 for ⁶⁷Zn, from PySCF's table. An atom's spin is that within its own sphere, so the atoms' spins add up to less than one, and H's small sphere holds only about 37% of a neutral H atom's. The spread is the share of the atoms over which the spin lies, by the participation ratio of their spins' sizes. The pattern's standard deviation is that in field of all the ESR lines together, resolved splittings included, from the couplings of all the cell's In, Ga and H, taken as those isotopes, over all directions, at a g of 2 and in a much greater field. It isn't one line's width, and where one nucleus gives most of it, ESR may see separate lines. In, Ga and Zn count as bonded to O within 2.65, 2.35 and 2.5 Å, and to H within 2.45, 2.2 and 2.25, and H to O within 1.3. Such a form is almost never the stable one, and many sites have none. Of about 2,100, 99% lay over the mean of the two neighbouring charges in HSE06, and a neutral H atom by 1.7 to 3.2 eV. In eight small radicals in r²SCAN, each element's largest principal values were on average within 3% of those of PySCF with all electrons. In another, whose spin lies in a p orbital of O, r²SCAN's isotropic part there was 50% too large, and HSE06's 4%. At a Zn with spin in its d shell, the core's term that is left out can exceed the isotropic coupling. In six defects' cells in r²SCAN, four k-points moved the largest isotropic coupling by at most 3%, though in three the gap closed, so a larger cell, which wasn't tried, might not hold the electron so. LAK's and HSE06's values are at r²SCAN's structure, and would differ at their own. No second code has repeated a film. Against the largest principal values at ten nuclei, of interstitial Zn in ZnSe, H in CaF₂, muonium in MgO and the radicals ZnH, GaO and InO, HSE06's median miss was 5%, with eight within 30%, which passes our bars of 15% and three quarters. r²SCAN's was 5%, and LAK's 6%. But the only Ga and In among them, in GaO and InO, were 46 and 68% too small in HSE06, 30 and 44% in r²SCAN, and 10 and 12% in LAK. We found no measured coupling of a vacancy, or in a film."], "members": [{"member": "cell 1, site 143", "note": "Its form relaxes to another structure in HSE06.", "r²SCAN": 21.7, "HSE06": 25.9}, {"member": "cell 1, site 154", "r²SCAN": 14.4, "LAK": 14.8, "HSE06": 16.5}, {"member": "cell 2, site 94", "note": "Its form relaxes to another structure in HSE06, and ionises.", "r²SCAN": 10.3, "LAK": 10.7, "HSE06": 13.6}, {"member": "cell 2, site 96", "note": "Its form relaxes to another structure in HSE06, and ionises.", "r²SCAN": 12.8, "LAK": 12.6, "HSE06": 15.5}, {"member": "cell 3, site 136", "note": "Its form relaxes to another structure in HSE06, and ionises."}, {"member": "cell 3, site 97", "r²SCAN": 13.3, "LAK": 13.1, "HSE06": 15.2}, {"member": "cell 4, site 141", "note": "Its form relaxes to another structure in HSE06, and ionises."}, {"member": "cell 4, site 88", "note": "Its form relaxes to another structure in HSE06, and ionises.", "r²SCAN": 26.1, "LAK": 25.7, "HSE06": 25.9}, {"member": "cell 5, site 111", "note": "Its form relaxes to another structure in HSE06, and ionises."}, {"member": "cell 5, site 127", "note": "Its form relaxes to another structure in HSE06, and ionises."}, {"member": "cell 5, site 81"}, {"member": "cell 7, site 140", "note": "Its form relaxes to another structure in HSE06, and ionises.", "r²SCAN": 12.6, "LAK": 12.8, "HSE06": 14.4}]}, {"quantity": "¹H's isotropic coupling at an H that isn't a hydroxyl's at charge 0 (with a neutral H atom or a hole on O), in MHz", "methods_and_checks": ["Plane-wave PAW DFT in VASP 6.6.1, with the potentials In_d, Ga_d_GW, Zn, O and H, at 450 eV, in a periodic amorphous cell of about 72 metal atoms, made self-consistent at the one k-point (¼, ¼, ¼). Each run begins with a rough one in PBEsol, which in a charged cell gives a BRMIX warning, as it starts from neutral atoms. Every run is a single point at a structure that r²SCAN relaxed in our DFT code, in a cell that a learned potential had quenched. A defect's structure is a minimum from a search about one site. It needn't be the lowest there, nor its charge the stable one. The cell has one defect for about 100 O, and a uniform background cancels any charge. Its O are matched to the perfect film's by the least movement, which also names any vacant site, and a distance from the defect is from the nearest of that site and its H. r²SCAN and LAK are meta-GGAs, and HSE06 is a screened hybrid. A hyperfine coupling, as ESR or ENDOR sees it, is between the cell's one unpaired electron and a nucleus, with the atoms at rest, scalar relativity and no spin–orbit coupling. It has an isotropic (Fermi contact) part and a dipolar one, and its principal values include both. The core's polarisation is included for O, and left out for the metals. The nuclear g-factors are 5.586 for ¹H, −0.758 for ¹⁷O, 1.231 for ¹¹⁵In, 1.344 for ⁶⁹Ga and 0.350 for ⁶⁷Zn, from PySCF's table. An atom's spin is that within its own sphere, so the atoms' spins add up to less than one, and H's small sphere holds only about 37% of a neutral H atom's. The spread is the share of the atoms over which the spin lies, by the participation ratio of their spins' sizes. The pattern's standard deviation is that in field of all the ESR lines together, resolved splittings included, from the couplings of all the cell's In, Ga and H, taken as those isotopes, over all directions, at a g of 2 and in a much greater field. It isn't one line's width, and where one nucleus gives most of it, ESR may see separate lines. In, Ga and Zn count as bonded to O within 2.65, 2.35 and 2.5 Å, and to H within 2.45, 2.2 and 2.25, and H to O within 1.3. Such a form is almost never the stable one, and many sites have none. Of about 2,100, 99% lay over the mean of the two neighbouring charges in HSE06, and a neutral H atom by 1.7 to 3.2 eV. In eight small radicals in r²SCAN, each element's largest principal values were on average within 3% of those of PySCF with all electrons. In another, whose spin lies in a p orbital of O, r²SCAN's isotropic part there was 50% too large, and HSE06's 4%. At a Zn with spin in its d shell, the core's term that is left out can exceed the isotropic coupling. In six defects' cells in r²SCAN, four k-points moved the largest isotropic coupling by at most 3%, though in three the gap closed, so a larger cell, which wasn't tried, might not hold the electron so. LAK's and HSE06's values are at r²SCAN's structure, and would differ at their own. No second code has repeated a film. Against the largest principal values at ten nuclei, of interstitial Zn in ZnSe, H in CaF₂, muonium in MgO and the radicals ZnH, GaO and InO, HSE06's median miss was 5%, with eight within 30%, which passes our bars of 15% and three quarters. r²SCAN's was 5%, and LAK's 6%. But the only Ga and In among them, in GaO and InO, were 46 and 68% too small in HSE06, 30 and 44% in r²SCAN, and 10 and 12% in LAK. We found no measured coupling of a vacancy, or in a film."], "members": [{"note": "Its form relaxes to another structure in HSE06.", "r²SCAN": 765.0, "HSE06": 912.0}, {"r²SCAN": 735.0, "LAK": 729.0, "HSE06": 848.0}, {"note": "Its form relaxes to another structure in HSE06, and ionises.", "r²SCAN": 311.0, "LAK": 295.0, "HSE06": 486.0}, {"note": "Its form relaxes to another structure in HSE06, and ionises.", "r²SCAN": 665.0, "LAK": 649.0, "HSE06": 831.0}, {"note": "Its form relaxes to another structure in HSE06, and ionises."}, {"r²SCAN": 508.0, "LAK": 490.0, "HSE06": 661.0}, {"note": "Its form relaxes to another structure in HSE06, and ionises."}, {"note": "Its form relaxes to another structure in HSE06, and ionises.", "r²SCAN": 1184.0, "LAK": 1186.0, "HSE06": 1210.0}, {"note": "Its form relaxes to another structure in HSE06, and ionises."}, {"note": "Its form relaxes to another structure in HSE06, and ionises."}, {"note": "Its form relaxes to another structure in HSE06, and ionises.", "r²SCAN": 516.0, "LAK": 505.0, "HSE06": 631.0}]}, {"quantity": "⁶⁷Zn's isotropic coupling at the metal with the most spin at charge 0 (with a neutral H atom or a hole on O), in MHz", "methods_and_checks": ["Plane-wave PAW DFT in VASP 6.6.1, with the potentials In_d, Ga_d_GW, Zn, O and H, at 450 eV, in a periodic amorphous cell of about 72 metal atoms, made self-consistent at the one k-point (¼, ¼, ¼). Each run begins with a rough one in PBEsol, which in a charged cell gives a BRMIX warning, as it starts from neutral atoms. Every run is a single point at a structure that r²SCAN relaxed in our DFT code, in a cell that a learned potential had quenched. A defect's structure is a minimum from a search about one site. It needn't be the lowest there, nor its charge the stable one. The cell has one defect for about 100 O, and a uniform background cancels any charge. Its O are matched to the perfect film's by the least movement, which also names any vacant site, and a distance from the defect is from the nearest of that site and its H. r²SCAN and LAK are meta-GGAs, and HSE06 is a screened hybrid. A hyperfine coupling, as ESR or ENDOR sees it, is between the cell's one unpaired electron and a nucleus, with the atoms at rest, scalar relativity and no spin–orbit coupling. It has an isotropic (Fermi contact) part and a dipolar one, and its principal values include both. The core's polarisation is included for O, and left out for the metals. The nuclear g-factors are 5.586 for ¹H, −0.758 for ¹⁷O, 1.231 for ¹¹⁵In, 1.344 for ⁶⁹Ga and 0.350 for ⁶⁷Zn, from PySCF's table. An atom's spin is that within its own sphere, so the atoms' spins add up to less than one, and H's small sphere holds only about 37% of a neutral H atom's. The spread is the share of the atoms over which the spin lies, by the participation ratio of their spins' sizes. The pattern's standard deviation is that in field of all the ESR lines together, resolved splittings included, from the couplings of all the cell's In, Ga and H, taken as those isotopes, over all directions, at a g of 2 and in a much greater field. It isn't one line's width, and where one nucleus gives most of it, ESR may see separate lines. In, Ga and Zn count as bonded to O within 2.65, 2.35 and 2.5 Å, and to H within 2.45, 2.2 and 2.25, and H to O within 1.3. Such a form is almost never the stable one, and many sites have none. Of about 2,100, 99% lay over the mean of the two neighbouring charges in HSE06, and a neutral H atom by 1.7 to 3.2 eV. In eight small radicals in r²SCAN, each element's largest principal values were on average within 3% of those of PySCF with all electrons. In another, whose spin lies in a p orbital of O, r²SCAN's isotropic part there was 50% too large, and HSE06's 4%. At a Zn with spin in its d shell, the core's term that is left out can exceed the isotropic coupling. In six defects' cells in r²SCAN, four k-points moved the largest isotropic coupling by at most 3%, though in three the gap closed, so a larger cell, which wasn't tried, might not hold the electron so. LAK's and HSE06's values are at r²SCAN's structure, and would differ at their own. No second code has repeated a film. Against the largest principal values at ten nuclei, of interstitial Zn in ZnSe, H in CaF₂, muonium in MgO and the radicals ZnH, GaO and InO, HSE06's median miss was 5%, with eight within 30%, which passes our bars of 15% and three quarters. r²SCAN's was 5%, and LAK's 6%. But the only Ga and In among them, in GaO and InO, were 46 and 68% too small in HSE06, 30 and 44% in r²SCAN, and 10 and 12% in LAK. We found no measured coupling of a vacancy, or in a film."], "members": [{"member": "cell 1, site 143, Zn 29 (3 O and 1 H)", "note": "Its form relaxes to another structure in HSE06.", "r²SCAN": -55.0, "LAK": -56.0}, {"member": "cell 1, site 154, Zn 45 (4 O and 1 H)", "HSE06": -32.0}, {"member": "cell 2, site 94, Zn 34 (3 O and 1 H)", "note": "Its form relaxes to another structure in HSE06, and ionises.", "r²SCAN": -7.0, "LAK": -7.0, "HSE06": -8.0}, {"member": "cell 2, site 96, Zn 42 (4 O and 1 H)", "note": "Its form relaxes to another structure in HSE06, and ionises.", "r²SCAN": -35.0, "LAK": -36.0, "HSE06": -42.0}, {"note": "Its form relaxes to another structure in HSE06, and ionises."}, {"member": "cell 3, site 97, Zn 59 (4 O and 1 H)", "r²SCAN": -43.0, "LAK": -43.0}, {"note": "Its form relaxes to another structure in HSE06, and ionises."}, {"member": "cell 4, site 88, Zn 61 (5 O and 1 H)", "note": "Its form relaxes to another structure in HSE06, and ionises.", "r²SCAN": -26.0, "LAK": -24.0, "HSE06": -22.0}, {"note": "Its form relaxes to another structure in HSE06, and ionises.", "r²SCAN": -50.0, "LAK": -50.0}, {"note": "Its form relaxes to another structure in HSE06, and ionises.", "LAK": -52.0, "HSE06": -62.0}, {"member": "cell 5, site 81, Zn 31 (4 O and 1 H)", "r²SCAN": 5.0, "LAK": 4.0, "HSE06": 4.0}, {"member": "cell 7, site 140, Zn 44 (4 O and 1 H)", "note": "Its form relaxes to another structure in HSE06, and ionises.", "r²SCAN": -19.0, "HSE06": -27.0}]}]}